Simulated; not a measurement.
{"formula": "Ba3Cu2RuO9", "space_group": "C2/m", "property": "orbital make-up of the electronic states", "method": {"name": "r²SCAN+U (U = 3 eV on Cu), with Löwdin's projections of the states", "program": "our DFT code", "known_error": "In our tests on eleven compounds of Cr to Ni, VASP's U, which acts on other orbitals than our DFT code's, gave the d states 1 to 9 points more of the valence edge, in one made the lowest empty state another band's, and moved the d states' centre up by up to 0.4 eV and the anion's p down by up to 0.6 in the five where those were compared, while another choice of orbitals often changes a share by 10 to 60% of itself."}, "notes": ["Our DFT code projects the states on free atoms' orbitals, made orthogonal by Löwdin's method, and our own script averages over energy, so counts and shares are approximate.", "A shell's centre is the mean energy of the middle 80% of its filled states, over all its element's atoms, and its marks are the means around their 10% and 90% points. Its count includes its share of the bonds, so a formally empty shell has one too.", "What a shell has below the lowest energy that is counted, as in the 2s bands of N, O and F, is left out, so its count can be short.", "Energies are from the Fermi level, and states are counted down to −12 eV, or −17 for Ba 5p. A shell may have gaps between its marks, so its centre is a mean and needn't be a level. Weight in a distant band can pull a mark far out, and the centre too.", "The U lowers the filled states of the shell that it acts on and raises the empty ones, so these figures depend on its size.", "Densities of states are of both spins, and are converged to about 5%, except beside narrow peaks and in dips. Those at the Fermi level are averaged over about 0.1 eV, so beside a steep edge they take in its tail.", "The rest of the states lies in shells that aren't named, such as most elements' outer s, or in no orbital, as between the atoms. Most metals' empty p shells aren't projected on, so their neighbours' counts and shares take in part of that weight.", "The empty d shell of Ba is projected on for the shares, and not for the counts.", "The d shell of Ba is wide enough to take in part of the neighbours' states, so its weight at the Fermi level can be too high.", "These states are calculated without spin–orbit coupling, which would split Ba 5p.", "The remaining notes are on the crystal's structure and ground state.", "r²SCAN+U can choose the wrong magnetic order, or give one to a crystal that really has none."], "caution": "The crystal's structure or ground state is in some doubt; see the notes after the results.", "structure": {"cell": {"a": 10.067, "b": 5.548, "c": 7.041, "beta": 93.85}, "sites": [["Ba", "2a", 0, 0, 0], ["Ba", "4i", 0.3314, 0, 0.679], ["Cu", "4i", 0.3366, 0, 0.1502], ["Ru", "2c", 0, 0, 0.5], ["O", "2b", 0, 0.5, 0], ["O", "4e", 0.25, 0.25, 0], ["O", "4i", 0.1491, 0, 0.3542], ["O", "8j", 0.0819, 0.2431, 0.6587]], "relaxed_in": "r²SCAN+U (U = 3 eV on Cu)", "starting_structure": "a calculated one from the Alexandria database"}, "values": {"filled_shells": {"Ba 5p": {"electrons_per_atom": 5.9, "centre_eV": -10.6, "lower_mark_eV": -11.0, "upper_mark_eV": -9.0}, "Cu 3d": {"electrons_per_atom": 9.1, "centre_eV": -3.9, "lower_mark_eV": -5.4, "upper_mark_eV": -1.3}, "Ru 4d": {"electrons_per_atom": 5.4, "centre_eV": -5.48, "lower_mark_eV": -6.7, "upper_mark_eV": -2.0}, "O 2p": {"electrons_per_atom": 5.0, "centre_eV": -2.5, "lower_mark_eV": -5.8, "upper_mark_eV": -0.7}}, "states_at_the_fermi_level_per_eV_per_atom": 0.38, "mean_states_per_eV_per_atom_in_ranges_from_the_fermi_level": {"−1.5 to 0 eV": 0.91, "−0.3 to 0 eV": 0.28, "0 to 0.3 eV": 0.44, "0 to 1.5 eV": 0.33}, "shares_at_the_fermi_level_percent": {"O 2p": 54, "Ru 4d": 37, "Ba 5d": 4, "Cu 3d": 1, "the rest": 3}, "states_at_the_fermi_level_per_eV_per_atom_of_its_element": {"Ba 5d": 0.081, "Cu 3d": 0.041, "Ru 4d": 2.11, "O 2p": 0.35}}, "ground_state": {"method": "r²SCAN+U", "program": "our DFT code", "energy_above_hull_meV_per_atom": 77, "magnetic_order": "antiferromagnetic"}, "notes_on_the_results": {"notes": ["Within 1.5 eV of the Fermi level the density of states, per eV and atom and averaged over about 0.1 eV, is highest (1.33) at −0.85 eV. It stays above half of that from −2.53 to −0.43 eV, which reaches beyond those 1.5 eV. Within 1.5 eV of the Fermi level it is lowest (0.11) at +0.35 eV.", "The remaining notes are on the crystal's structure and ground state.", "The crystal's relaxation began in space group P-3m1 with 15 atoms in the primitive cell, and didn't keep that symmetry.", "Against the structure on which the magnetic orders were first compared, the lowest one's relaxation strains the crystal by up to 5.1% and shifts atoms by up to 0.12 Å.", "The electrons with a U may settle in several states, and this is the lowest that a search found in this cell.", "The crystal comes out as a metal with its U, which suits insulators: a U favours moments, and an order of charges or orbitals that would open a gap can be missed.", "The ground state leaves out spin–orbit coupling, which is strong on Ru, and can change or remove the moments, and with them the order and any gap."]}, "run_times": {"this_property": ["Our DFT code, r²SCAN+U single point with density of states, 2 runs (30 atoms, 140 k-points, 840-point k-mesh for the density of states, spin-polarised): 4.8 to 5.2 min each on 16 vCPUs (AMD EPYC).", "Of these, the runs added for the analysis of the shells (methods run: r²SCAN+U) used 77 vCPU-minutes.", "Of these, the runs added for the analysis of the Fermi level (methods run: r²SCAN+U) used 82 vCPU-minutes.", "A calculation may also rest on runs that weren't added for it."]}}